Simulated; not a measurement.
{"material": "amorphous Sn₄₁In₃₉Zn₂₀ oxide", "family": "amorphous oxide semiconductors", "design": {"base": "Sn", "second": "Zn", "second_percent": 20, "third": "In", "third_percent": 39, "fourth": null, "fourth_percent": 0}, "nominal_atomic_percent": {"In": 14.97, "O": 61.61, "Sn": 15.74, "Zn": 7.68}, "method": "One cell of this glass, which learned potentials quenched from the melt and DFT then relaxed. One cell's values scatter about the glass's. Springs kept the hot anions from pairing. So fast a quench leaves more disorder than a real glass has, and the composition may really crystallise or unmix. VASP then calculated the cells in r²SCAN+rVV10 at one k-point, without spin. A cell counts as relaxed if no force is over 0.15 eV/Å. A learned potential proposes how the ions follow a strain or a field, and directions in which it slides are pinned. That can leave one cell's modulus a fifth too high. The moduli are Voigt's averages, an upper bound. Neighbours are counted within 1.32 times the cation's usual distance to its three nearest anions, and their means are over the cations. The mean bond length averages each kind of bond's median. The formation energy is from the elements' crystals and molecules, whose runs had their own cutoff and k-meshes, with no correction. The electrons' responses are plain r²SCAN's. ε∞ is from our DFT code, by perturbation theory on a 3×3×3 mesh, with the cells as VASP had relaxed them. The ions' part of κ is VASP's, with Born charges from a finite field at one k-point. The spectrum is VASP's, of independent electrons on a 3×3×3 mesh, with the empty bands raised by HSE06's shift. Tauc's line is fitted where α is 30,000 to 200,000 per cm, and no gap is given where it ends well below the cells' lowest transitions. The index is at 633 nm, from our DFT code's ε∞, with that spectrum's dispersion.", "check_against_measurements": {"summary": "Against measurements on dense films and bulk glasses of oxides and oxynitrides, this method's mean error, and its root-mean-square error in a change, were: density 1% low and 5% (45 cases); Young's modulus 18% low and 21% (29 cases); index 1% high and 3% (34 cases); dielectric constant κ 3% low and 37% (76 cases); Tauc gap 13% low and 23% (31 cases, and 1 with no value). Over amorphous materials of all sorts, they were 1% high and 2% for 50 bond lengths, and 1% high and 13% for 53 coordination numbers. No formation energy or thermal conductivity was compared. Those cases had ε∞ from VASP's finite field at one k-point, so the index and κ with our DFT code's ε∞ haven't been compared with measurements.", "properties": {"density": {"bar": "met", "least_change_taken_as_resolved": "12%"}, "Young's modulus": {"bar": "missed, with an error in a change of 21% (23% among films), against a bar of 11% and 64% for predicting no change", "least_change_taken_as_resolved": "26%"}, "refractive index": {"bar": "missed, with an error in a change of 4.1% among films, against a bar of 3.5% and 19% for predicting no change", "least_change_taken_as_resolved": "7%"}, "dielectric constant κ": {"bar": "missed, with an error in a change of 37% (45% among films), against a bar of 15% and 90% for predicting no change", "least_change_taken_as_resolved": "57%"}, "mean bond length": {"bar": "missed, with an error in a change of 2.7% among films, against a bar of 2% and 22% for predicting no change", "least_change_taken_as_resolved": "4%"}, "mean coordination number": {"bar": "missed, with an error in a change of 13% (15% among films), against a bar of 10% and 69% for predicting no change", "least_change_taken_as_resolved": "17%"}}}, "atoms_in_the_cell": {"In": 16, "O": 63, "Sn": 16, "Zn": 7}, "density_g_per_cm3": 6.466, "youngs_modulus_gpa": 100.354, "mean_coordination": 5.308, "mean_bond_length_angstrom": 2.071, "formation_energy_ev_per_atom": -1.753, "static_dielectric_constant": 15.324, "refractive_index": 2.14, "bulk_modulus_gpa": 106.919, "shear_modulus_gpa": 37.346, "electronic_dielectric_constant": 4.304, "hse06_gap_between_levels_at_gamma_ev": 2.091, "failures": [], "structure_from_the_learned_potential": {"cubic_cell_side_angstrom": 11.03, "positions_angstrom": {"In": [[9.268, 6.047, 9.284], [2.276, 8.098, 7.507], [7.71, 3.211, 8.153], [7.282, 3.21, 4.803], [10.208, 3.768, 3.588], [4.036, 2.748, 7.557], [5.884, 8.203, 6.297], [4.711, 6.185, 8.85], [9.594, 0.562, 3.659], [9.62, 10.459, 10.088], [1.871, 6.008, 2.52], [1.661, 2.848, 0.978], [0.853, 4.789, 6.876], [6.087, 6.432, 3.427], [6.715, 0.374, 7.237], [6.647, 0.403, 0.259]], "O": [[2.768, 6.906, 9.217], [10.044, 8.331, 2.021], [9.646, 7.899, 5.031], [3.146, 3.017, 9.39], [10.889, 0.45, 8.685], [7.885, 4.303, 6.475], [6.358, 7.286, 8.261], [3.879, 2.72, 1.221], [2.208, 6.265, 6.367], [10.881, 5.466, 2.493], [2.105, 4.88, 0.698], [7.07, 6.892, 5.199], [9.307, 2.242, 2.387], [2.83, 9.75, 2.125], [5.898, 2.384, 8.532], [1.016, 2.729, 3.078], [7.439, 9.552, 6.513], [9.111, 6.724, 7.361], [10.042, 10.439, 5.847], [7.763, 6.775, 10.585], [2.349, 9.386, 5.462], [7.835, 10.612, 3.267], [1.352, 0.989, 5.893], [6.658, 2.57, 0.29], [8.454, 4.734, 1.133], [1.541, 7.876, 3.546], [4.623, 0.672, 10.458], [0.23, 10.32, 3.372], [8.88, 3.969, 9.598], [8.348, 4.8, 3.88], [4.92, 8.661, 10.383], [5.104, 9.811, 4.615], [4.61, 4.835, 7.274], [6.42, 2.314, 3.072], [6.432, 10.357, 9.043], [8.618, 1.056, 10.768], [7.651, 7.217, 2.268], [8.906, 8.902, 8.913], [7.765, 9.604, 0.282], [9.741, 2.092, 5.049], [2.405, 10.13, 8.651], [10.821, 3.007, 0.099], [8.518, 1.364, 7.618], [5.391, 10.943, 1.896], [1.93, 0.891, 0.528], [10.634, 5.033, 5.295], [0.052, 2.975, 7.499], [3.018, 4.693, 3.652], [4.353, 0.596, 7.358], [4.273, 8.786, 7.514], [0.321, 8.485, 6.977], [4.405, 7.535, 2.529], [5.421, 4.812, 10.172], [5.407, 4.394, 4.62], [3.897, 1.766, 3.847], [0.385, 5.275, 8.874], [2.637, 3.508, 6.071], [5.547, 5.062, 1.985], [4.419, 7.174, 5.055], [1.932, 7.533, 0.878], [10.488, 6.64, 10.867], [0.326, 9.818, 10.978], [6.512, 1.341, 5.453]], "Sn": [[2.146, 2.233, 4.579], [10.414, 1.204, 6.834], [0.848, 9.161, 1.734], [4.756, 3.475, 2.869], [3.778, 5.299, 5.508], [9.254, 8.756, 6.919], [1.362, 6.171, 10.428], [8.813, 5.931, 5.514], [3.539, 8.746, 3.885], [4.859, 2.869, 10.42], [0.371, 8.963, 4.939], [9.396, 6.461, 1.578], [4.385, 10.215, 9.036], [8.808, 2.875, 0.535], [7.01, 8.465, 9.783], [5.993, 0.391, 3.734]], "Zn": [[3.628, 0.447, 1.282], [8.141, 9.067, 2.188], [1.369, 0.157, 9.91], [2.709, 10.87, 6.69], [3.86, 8.318, 0.885], [10.883, 3.236, 9.31], [6.705, 5.329, 0.482]]}}, "structure_relaxed_by_dft": {"cubic_cell_side_angstrom": 11.014, "positions_angstrom": {"In": [[9.251, 6.05, 9.27], [2.276, 8.078, 7.483], [7.678, 3.233, 8.154], [7.306, 3.182, 4.797], [10.199, 3.775, 3.566], [4.016, 2.739, 7.545], [5.883, 8.198, 6.284], [4.712, 6.199, 8.839], [9.589, 0.565, 3.652], [9.601, 10.439, 10.073], [1.896, 6.0, 2.513], [1.668, 2.843, 0.96], [0.846, 4.792, 6.865], [6.092, 6.409, 3.419], [6.703, 0.383, 7.238], [6.637, 0.404, 0.267]], "O": [[2.758, 6.89, 9.192], [10.036, 8.331, 2.034], [9.631, 7.891, 5.009], [3.121, 2.99, 9.386], [10.866, 0.438, 8.659], [7.879, 4.305, 6.465], [6.378, 7.27, 8.244], [3.876, 2.705, 1.225], [2.199, 6.256, 6.34], [10.883, 5.465, 2.476], [2.108, 4.873, 0.686], [7.062, 6.891, 5.187], [9.301, 2.236, 2.378], [2.836, 9.733, 2.14], [5.876, 2.373, 8.52], [1.014, 2.721, 3.064], [7.436, 9.549, 6.509], [9.121, 6.712, 7.341], [10.024, 10.436, 5.829], [7.746, 6.763, 10.576], [2.343, 9.384, 5.456], [7.821, 10.608, 3.273], [1.322, 0.987, 5.865], [6.65, 2.578, 0.29], [8.455, 4.731, 1.133], [1.538, 7.853, 3.553], [4.612, 0.663, 10.448], [0.246, 10.318, 3.364], [8.871, 3.972, 9.589], [8.329, 4.8, 3.86], [4.914, 8.632, 10.364], [5.099, 9.786, 4.613], [4.586, 4.827, 7.277], [6.426, 2.299, 3.058], [6.423, 10.34, 9.036], [8.604, 1.053, 10.751], [7.64, 7.216, 2.27], [8.896, 8.876, 8.9], [7.758, 9.591, 0.289], [9.679, 2.11, 5.042], [2.394, 10.104, 8.638], [10.81, 3.001, 0.099], [8.495, 1.387, 7.611], [5.385, 10.907, 1.895], [1.908, 0.874, 0.547], [10.623, 5.028, 5.274], [0.053, 2.978, 7.48], [3.025, 4.667, 3.643], [4.331, 0.591, 7.349], [4.277, 8.748, 7.52], [0.32, 8.484, 6.967], [4.383, 7.493, 2.534], [5.4, 4.802, 10.149], [5.411, 4.367, 4.627], [3.893, 1.733, 3.831], [0.383, 5.274, 8.864], [2.639, 3.491, 6.053], [5.538, 5.047, 1.977], [4.405, 7.163, 5.064], [1.938, 7.534, 0.87], [10.469, 6.653, 10.853], [0.32, 9.788, 10.951], [6.472, 1.344, 5.457]], "Sn": [[2.144, 2.223, 4.561], [10.38, 1.215, 6.823], [0.857, 9.157, 1.726], [4.765, 3.46, 2.869], [3.779, 5.284, 5.5], [9.247, 8.747, 6.905], [1.356, 6.176, 10.414], [8.802, 5.926, 5.498], [3.532, 8.72, 3.89], [4.847, 2.859, 10.405], [0.369, 8.952, 4.923], [9.385, 6.461, 1.577], [4.371, 10.198, 9.023], [8.8, 2.872, 0.529], [7.003, 8.453, 9.776], [5.973, 0.387, 3.735]], "Zn": [[3.617, 0.44, 1.289], [8.135, 9.062, 2.205], [1.361, 0.162, 9.896], [2.667, 10.868, 6.697], [3.874, 8.308, 0.893], [10.865, 3.244, 9.292], [6.698, 5.308, 0.471]]}}, "run_times": ["r²SCAN response to a field in our DFT code, 4 runs (99 to 104 atoms): 28 to 31 s each on one H100."]}